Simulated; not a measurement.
{"formula": "MgTe", "space_group": "Pmmn", "property": "phonon spectrum", "method": {"name": "harmonic phonons by finite displacements in r²SCAN+rVV10", "program": "The DFT code for the forces and phonopy 4.13 for the interpolation, with our own scripts for the force constants and sums", "known_error": "In our tests of r²SCAN on insulators without moments, the highest optical frequency at Γ, without any longitudinal shift, was typically 1.3% from the measured one (91 crystals) and the entropy at 298 K 1.2% (62), with nine in ten within about 6 and 4%, but one soft polar mode was 30% too low."}, "notes": ["The force constants are from frozen waves at 8 distinct wavevectors, on a superlattice that is at least 9 Å across.", "The LO–TO splitting is from Born charges and ε∞ found by perturbation theory with r²SCAN.", "The optical frequencies at Γ are without the shift of the longitudinal modes.", "The sums over the modes are given whether or not the crystal survives to each temperature, and leave out anharmonicity and thermal expansion.", "An instability between the calculated wavevectors could be missed, as could a weak one to a uniform strain.", "The Debye temperature is that of a Debye spectrum with the same mean frequency, and can lie far from the usual one, which rests on the sound waves.", "The dispersion's lines are in the reciprocal axes of the conventional cell, and run from Γ up to the wave that doubles the primitive cell. A point with * is interpolated, which is least sure for the lowest branches, and can make a real mode imaginary. At ζ = 0 the longitudinal modes have their shift for that direction. On a superlattice under 10 Å across, a low mode with * can be off by half or more, as one was in our test of HfVGe. Here the interpolation may well make the lowest modes too soft.", "Wavevectors q are in the reciprocal axes of the conventional cell.", "The values leave out spin–orbit coupling.", "The remaining notes are on the crystal's structure and ground state.", "The gap in r²SCAN+rVV10 is typically 20 to 30% too narrow, by our tests.", "With spin–orbit coupling a gap in r²SCAN+rVV10 is usually too narrow, so it needn't be nearer the real one than the gap without."], "caution": "Some of these results are doubtful; see the notes after them.", "values": {"has_imaginary_modes": false, "highest_frequency_cm-1": 311, "optical_frequencies_at_gamma_cm-1": [30, 31, 36, 38, 48, 48, 49, 49, 69, 76, 81, 95, 103, 105, 140, 187, 194, 226, 226, 227, 230, 233, 233, 244, 244, 250, 252, 252, 256, 267, 291, 293, 294], "highest_longitudinal_frequency_at_gamma_cm-1": 299, "frequencies_at_zone_boundary_cm-1": {"q = (0, 0, 1/2)": [15, 26, 29, 33, 34, 36, 37, 39, 40, 46, 53, 62, 63, 90, 94, 111, 114, 128, 186, 196, 226, 226, 227, 232, 234, 241, 243, 245, 250, 251, 258, 272, 280, 286, 288, 311], "q = (0, 1/2, 0)": [17, 17, 18, 18, 38, 38, 43, 43, 49, 49, 56, 56, 77, 77, 93, 93, 128, 128, 191, 191, 226, 226, 233, 233, 237, 237, 247, 247, 251, 251, 258, 258, 292, 292, 297, 297], "q = (0, 1/2, 1/2)": [23, 23, 29, 29, 34, 34, 36, 36, 49, 49, 51, 51, 83, 83, 97, 97, 123, 123, 191, 191, 226, 226, 233, 233, 233, 233, 245, 245, 250, 250, 265, 265, 278, 278, 303, 303], "q = (1/2, 0, 1/2)": [36, 36, 38, 38, 51, 51, 59, 59, 67, 67, 74, 74, 107, 107, 109, 109, 128, 128, 193, 193, 201, 201, 231, 231, 234, 234, 244, 244, 250, 250, 271, 271, 277, 277, 287, 287], "q = (1/2, 0, 0)": [38, 38, 48, 48, 51, 51, 61, 61, 62, 62, 71, 71, 97, 97, 111, 111, 127, 127, 193, 193, 201, 201, 226, 226, 235, 235, 250, 250, 253, 253, 265, 265, 281, 281, 297, 297], "q = (1/2, 1/2, 1/2)": [42, 42, 44, 44, 45, 45, 61, 61, 63, 63, 77, 77, 99, 99, 112, 112, 130, 130, 196, 196, 199, 199, 231, 231, 234, 234, 247, 247, 248, 248, 268, 268, 280, 280, 286, 286], "q = (1/2, 1/2, 0)": [43, 43, 44, 44, 49, 49, 61, 61, 63, 63, 73, 73, 99, 99, 106, 106, 128, 128, 196, 196, 198, 198, 226, 226, 234, 234, 248, 248, 253, 253, 269, 269, 278, 278, 298, 298]}, "dispersion_cm-1": {"(ζ, 0, 0)": {"ζ = 0": [0, 0, 0, 30, 31, 36, 37, 48, 48, 49, 49, 69, 76, 81, 95, 103, 105, 140, 187, 194, 226, 227, 230, 233, 233, 240, 244, 244, 251, 252, 256, 267, 286, 291, 293, 294], "ζ = 1/4*": [20, 27, 30, 33, 44, 46, 48, 59, 64, 70, 71, 74, 76, 94, 100, 105, 106, 136, 179, 191, 213, 223, 225, 228, 238, 244, 247, 249, 249, 252, 262, 267, 280, 287, 291, 296], "ζ = 1/2": [38, 38, 48, 48, 51, 51, 61, 61, 62, 62, 71, 71, 97, 97, 111, 111, 127, 127, 193, 193, 201, 201, 226, 226, 235, 235, 250, 250, 253, 253, 265, 265, 281, 281, 297, 297]}, "(0, ζ, 0)": {"ζ = 0": [0, 0, 0, 30, 31, 36, 37, 48, 49, 49, 49, 69, 76, 81, 95, 103, 105, 140, 187, 194, 226, 226, 228, 233, 233, 244, 244, 247, 250, 251, 252, 267, 291, 293, 294, 299], "ζ = 1/4*": [9, 9, 18, 25, 31, 39, 39, 46, 49, 49, 50, 67, 74, 80, 94, 96, 116, 136, 188, 193, 226, 226, 231, 233, 233, 241, 246, 247, 250, 251, 253, 264, 292, 293, 295, 298], "ζ = 1/2": [17, 17, 18, 18, 38, 38, 43, 43, 49, 49, 56, 56, 77, 77, 93, 93, 128, 128, 191, 191, 226, 226, 233, 233, 237, 237, 247, 247, 251, 251, 258, 258, 292, 292, 297, 297]}, "(0, 0, ζ)": {"ζ = 0": [0, 0, 0, 30, 31, 36, 37, 48, 48, 49, 49, 69, 77, 81, 95, 103, 106, 140, 187, 194, 226, 226, 227, 230, 233, 233, 244, 250, 251, 252, 256, 267, 285, 291, 294, 295], "ζ = 1/4*": [19, 20, 22, 28, 29, 37, 37, 43, 43, 48, 52, 64, 67, 93, 93, 105, 109, 134, 186, 195, 226, 227, 228, 233, 233, 236, 244, 245, 250, 251, 257, 270, 283, 289, 290, 304], "ζ = 1/2": [15, 26, 29, 33, 34, 36, 37, 39, 40, 46, 53, 62, 63, 90, 94, 111, 114, 128, 186, 196, 226, 226, 227, 232, 234, 241, 243, 245, 250, 251, 258, 272, 280, 286, 288, 311]}}, "density_of_states": {"bin_width_cm-1": 20, "percent_of_modes": [2, 10, 13, 10, 6, 5, 4, 0, 0, 6, 2, 13, 13, 7, 8, 1]}, "mean_frequency_cm-1": 156, "mean_frequency_by_element_cm-1": {"Mg": 224, "Te": 89}, "debye_temperature_of_the_mean_frequency_K": 300, "widest_gap_cm-1": 39, "branch_groups": [{"branches": 18, "range_cm-1": [0, 140], "kinetic_energy_percent": {"Te": 88, "Mg": 12}}, {"branches": 18, "range_cm-1": [179, 311], "kinetic_energy_percent": {"Mg": 88, "Te": 12}}], "zero_point_energy_meV_per_atom": 29.0, "vibrational_free_energy_meV_per_atom": {"50 K": 27, "100 K": 21, "200 K": -4, "298 K": -40, "600 K": -193, "1000 K": -455}, "vibrational_entropy_J_per_K_mol_atoms": {"50 K": 8.1, "100 K": 17.0, "200 K": 30.4, "298 K": 39.5, "600 K": 56.4, "1000 K": 69.0}, "isochoric_heat_capacity_J_per_K_mol_atoms": {"50 K": 9.7, "100 K": 16.3, "200 K": 21.8, "298 K": 23.4, "600 K": 24.6, "1000 K": 24.8}, "isochoric_specific_heat_at_298_K_J_per_g_K": 0.309, "mean_on_site_force_constant_N_per_m": {"Mg": 78, "Te": 90}, "rms_displacement_along_one_axis_at_298_K_Å": null, "rms_displacement_along_one_axis_at_0_K_Å": null, "rms_displacement_by_axis_at_298_K_Å": null}, "measured": ["Measured on MgTe (hexagonal, P63mc): standard entropy 74.5 J/(mol K), or 37.2 J/(K·mol of atoms) (298 K).", "Measured on MgTe (phase not stated): standard entropy 74.5 J/(mol K), or 37.2 J/(K·mol of atoms) (298 K).", "Measured on MgTe (phase not stated): standard entropy 74.48 J/(mol K) (298.15 K).", "Measured on MgTe (phase not stated): zone-centre LO phonon 292 cm⁻¹ (300 K, Raman spectroscopy)."], "structure": {"origin_choice": 2, "cell": {"a": 4.537, "b": 14.079, "c": 6.589}, "sites": [["Mg", "2a", 0.25, 0.25, 0.0565], ["Mg", "4e", 0.25, 0.5986, 0.4511], ["Te", "2b", 0.25, 0.75, 0.1831], ["Te", "4e", 0.25, 0.0892, 0.3012]], "relaxed_in": "r²SCAN+rVV10", "starting_structure": "a calculated one from the Alexandria database"}, "ground_state": {"method": "r²SCAN+rVV10", "program": "dft", "energy_above_hull_meV_per_atom": 75, "magnetic_order": "none"}, "notes_on_the_results": {"notes": ["No mode is imaginary at the wavevectors that were calculated. Between them the interpolation dips to 7i cm⁻¹ in a few modes, which is probably its own error. Calculated directly at q = (1/8, 0, 0), where it gave 7i, the lowest mode is 14 cm⁻¹.", "The zone's boundary is listed only where a wave doubles the cell. The softest mode there has 88% of its kinetic energy on Te and 12% on Mg.", "The displacements are unsettled and may be far off, and the sums at 50 to 200 K are less sure than the rest, since they rest on the longest waves, which the interpolation makes too soft.", "The remaining notes are on the crystal's structure and ground state.", "The crystal lies 75 meV per atom above another structure of this formula, a measured one (COD 1538744) in space group P6_3mc."]}, "run_times": {"this_property": ["r²SCAN+rVV10 single point, 2 runs (12 atoms): 26 s (64 k-points) and 27 s (48 k-points) on 4 vCPUs (Intel Xeon).", "r²SCAN+rVV10 single point, 58 runs: from 5 s (12 atoms, 48 k-points) to 6.3 min (96 atoms, 8 k-points) on 16 vCPUs, summing to 41 min.", "r²SCAN DFPT permittivity and Born charges with their ground state (12 atoms, 24 k-points, further k-points of its own for the field's response): 65 s on 16 vCPUs (Intel Xeon).", "phonopy, phonon spectrum and thermal properties from given force constants (12 atoms): 3 s on 4 vCPUs (AMD EPYC).", "phonopy, phonon density of states from given force constants (12 atoms): 1 s on 4 vCPUs (AMD EPYC).", "phonopy, phonon dispersion from given force constants (12 atoms): 1 s on 4 vCPUs (AMD EPYC).", "Together these used 11 vCPU-hours."]}}